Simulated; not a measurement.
{"formula": "SnVF4", "space_group": "C2/c", "property": "magnetic ground state among collinear orders", "method": {"name": "r²SCAN+U (U = 1 eV on V)", "program": "dft", "known_error": "On oxides and halides with a U in our tests, it told rightly whether a magnet has a net moment or is an antiferromagnet in 158 of 184, missed measured ordered moments by 0.3 μB on average, and gave an order to 10 of 11 that really have none. Its competing phases and elements may have used one too. Put on one zero, their energies agreed within 0.13 meV per atom in nine of ten, but about one magnetic run in fifty ended in another state."}, "notes": ["The moments are spins alone, and a site's is that within a sphere whose radius is about 0.4 of its atom's shortest bond.", "The values with spin–orbit coupling rest on a further run, with no atom moved and the spins started along c. All the others leave it out.", "In our tests on five chlorides and bromides, the gap in r²SCAN with a U was up to 1.5 eV too narrow. We have tested no fluoride, whose gap may be several eV too narrow."], "caution": "Some of these results are doubtful; see the notes after them.", "structure": {"cell": {"a": 7.306, "b": 11.229, "c": 5.229, "beta": 125.08}, "sites": [["Sn", "4e", 0, 0.1496, 0.25], ["V", "4e", 0, 0.5784, 0.25], ["F", "8f", 0.1511, 0.2871, 0.6437], ["F", "8f", 0.1977, 0.451, 0.2267]], "relaxed_in": "r²SCAN+U (U = 1 eV on V)", "starting_structure": "a calculated one from the Alexandria database"}, "values": {"magnetic_order": "antiferromagnetic", "kind_of_order_is_decided_in_this_method": true, "net_moment_μB_per_formula_unit": 0.0, "site_moments_μB": {"V": [2.25, -2.25]}, "with_spin_orbit": {"sizes_of_spin_moments_μB": {"V": 2.25}}, "without_it_on_the_same_k_points": {"sizes_of_spin_moments_μB": {"V": 2.25}}, "list_of_orders": [{"order": "spins opposed in all of the V–V pairs at 3.19 Å, none at 4.86 Å and all at 6.70 Å", "energy_meV_per_magnetic_atom": -5.0}, {"order": "spins opposed in all of the V–V pairs at 3.19 Å, half at 4.86 Å and half at 6.70 Å", "energy_meV_per_magnetic_atom": -4.8}, {"order": "the ground state's order (spins opposed in all of the V–V pairs at 3.19 Å, all at 4.86 Å and none at 6.70 Å)", "energy_meV_per_magnetic_atom": -4.7}, {"order": "spins opposed in half of the V–V pairs at 3.19 Å, none at 4.86 Å and half at 6.70 Å", "energy_meV_per_magnetic_atom": -2.3}, {"order": "parallel spins", "energy_meV_per_magnetic_atom": 0}]}, "ground_state": {"method": "r²SCAN+U", "program": "dft", "energy_above_hull_meV_per_atom": 106}, "notes_on_the_results": {"notes": ["By their coarse meshes of k-points, the list's energies can be several meV off.", "Spins are opposed in all of the V–V pairs at 3.15 Å. The spins form alternating (001) layers, 2.1 Å apart.", "This is the lowest state found from 11 collinear starts. The list's distances and energies, per V, are from rougher runs with fewer k-points, on the structure relaxed from parallel spins. With the two compared states relaxed and with the full k-points, this state lies 7.7 meV per V below parallel spins. The order that is lowest in the list has no final run to set against this one, so the pattern of the opposed spins is in doubt. The list leaves out further states, from −2.2 up."]}}